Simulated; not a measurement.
{"formula": "Ge3Si13", "space_group": "P1", "property": "pair of antisites", "of": {"defect": "Ge and Si on each other's sites", "charge": 0}, "method": {"name": "r²SCAN supercell, relaxed in a fixed cell", "program": "dft", "known_error": "It wasn't checked against measurement; in our tests larger cells changed it by up to 0.52 eV, and may change it by more where the two atoms aren't neighbours or leave their sites."}, "notes": ["Two nearby atoms of unlike elements, from among Ge and Si, were exchanged in a supercell of 96 atoms that repeats every 12.3 Å, and all atoms were relaxed in the fixed cell.", "Only the neutral defect was calculated, though in a crystal with a gap a charged one may cost less.", "An element's sites are numbered in the order in which the structure lists them."], "values": {"energy_to_exchange_two_nearby_atoms_eV": -0.01}, "structure": {"cell": {"a": 6.714, "b": 8.667, "c": 12.257, "alpha": 106.43, "beta": 90, "gamma": 104.97}, "sites": [["Ge", "1a", 0, 0, 0], ["Ge", "1a", 0.0032, 0.497, 0.2536], ["Ge", "1a", 0.1283, 0.8701, 0.1274], ["Ge", "1a", 0.1905, 0.0639, 0.3193], ["Ge", "1a", 0.3793, 0.6246, 0.8759], ["Ge", "1a", 0.8143, 0.4341, 0.9385], ["Si", "1a", 0.0653, 0.1853, 0.6891], ["Si", "1a", 0.0655, 0.6875, 0.4431], ["Si", "1a", 0.13, 0.3708, 0.8758], ["Si", "1a", 0.1901, 0.5599, 0.5647], ["Si", "1a", 0.2516, 0.7503, 0.7496], ["Si", "1a", 0.2558, 0.2512, 0.0017], ["Si", "1a", 0.3173, 0.9346, 0.4436], ["Si", "1a", 0.3197, 0.4359, 0.189], ["Si", "1a", 0.3789, 0.1247, 0.6286], ["Si", "1a", 0.4431, 0.3147, 0.3156], ["Si", "1a", 0.4449, 0.8107, 0.0662], ["Si", "1a", 0.5025, 0.9987, 0.7522], ["Si", "1a", 0.5033, 0.4998, 0.5024], ["Si", "1a", 0.5612, 0.1819, 0.9396], ["Si", "1a", 0.566, 0.6866, 0.1912], ["Si", "1a", 0.6273, 0.3732, 0.626], ["Si", "1a", 0.6268, 0.8721, 0.3786], ["Si", "1a", 0.6854, 0.0616, 0.0664], ["Si", "1a", 0.6932, 0.5614, 0.8108], ["Si", "1a", 0.7492, 0.2452, 0.2538], ["Si", "1a", 0.7527, 0.7488, 0.5031], ["Si", "1a", 0.8139, 0.937, 0.6888], ["Si", "1a", 0.8719, 0.123, 0.3798], ["Si", "1a", 0.8734, 0.6217, 0.1282], ["Si", "1a", 0.9395, 0.8102, 0.8105], ["Si", "1a", 0.9394, 0.3113, 0.5655]], "relaxed_in": "r²SCAN", "starting_structure": "a calculated one from the Open Quantum Materials Database"}, "ground_state": {"method": "r²SCAN", "program": "dft", "energy_above_hull_meV_per_atom": 5, "magnetic_order": "none"}, "notes_on_the_results": {"notes": ["The cheapest pair is Ge5–Si1 (3.89 Å), whose exchange takes −0.01 eV. Since that is below zero, the crystal is lower with some atoms exchanged than in this order.", "The mean distance to the atoms that were nearest to each site goes from 2.40 to 2.36 Å with Si on Ge5's site (4 Si) and from 2.37 to 2.40 Å with Ge on Si1's site (4 Si).", "The crystal's gap in r²SCAN is 0.75 eV, and the swap leaves no level deep in it, and no free electrons or holes.", "A learned potential (PET-OMat) gave DFT its first guesses, and found no other low minimum by pushing the atoms around this pair, leaving aside any in which it goes back. Also relaxed: Ge3–Si26 (6.00 Å), at the same energy; Ge5–Si2 (5.93 Å), at the same energy; Ge3–Si8 (4.57 Å), at the same energy; Ge3–Si1 (6.70 Å), at the same energy; Ge5–Si8 (4.56 Å), at the same energy; Ge6–Si1 (3.87 Å), at the same energy; Ge5–Si3 (2.40 Å), at the same energy; Ge3–Si8 (4.53 Å), 0.01 eV higher; Ge5–Si19 (2.39 Å), 0.01 eV higher; Ge3–Si7 (3.92 Å), 0.01 eV higher; Ge3–Si3 (4.55 Å), 0.01 eV higher; Ge5–Si26 (4.54 Å), 0.01 eV higher; and 87 more. Further pairs were relaxed only with that potential, which can't rule out Ge4–Si19 (6.64 Å), Ge2–Si14 (4.58 Å), Ge4–Si19 (6.79 Å) and 99 more.", "The remaining notes are on the crystal's structure and ground state.", "At its size, the gap in r²SCAN is typically 20 to 40% too narrow, by our tests, and can be under half the real one."]}, "run_times": {"this_property": ["The learned potential PET-OMat, relaxations of a supercell with an antisite pair (96 atoms, 202 defect positions): 4.7 min on 16 vCPUs (AMD EPYC).", "r²SCAN relaxation in a fixed cell, 95 runs (96 atoms, 8 k-points): from 30 s (4 steps) to 68 s (5 steps) on 16 vCPUs (AMD EPYC), summing to 72 min.", "r²SCAN single point, 284 runs: from 13 s (32 atoms, 24 k-points) to 1.8 min (96 atoms, 3×3×3 k-mesh) on 16 vCPUs (AMD EPYC), summing to 5.9 h.", "Together these used 116 vCPU-hours.", "Its runs, timed or not, include those on the perfect crystal."]}}